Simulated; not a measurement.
{"property": "capture of carriers at a defect's level", "host": "4H-SiC", "formula": "SiC", "space_group": "P6_3mc", "defect": "O on a site of C next to an interstitial H", "symbol": "O_C–H_i", "level": "(+1/0)", "lies_on": "the quasi-cubic site of C", "series": ["Capture at the levels of O_C–H_i in 4H-SiC", "Capture at the (+1/0) level of O_C in 4H-SiC, alone and with a neighbouring defect", "Capture at the (+1/0) level of H_i in 4H-SiC, alone and with a neighbouring defect"], "method": "Every value is calculated by DFT, and not measured, in our plane-wave PAW DFT code. Each is under its method's name: the screened hybrid HSE06; DD-r²SCAN, which is r²SCAN with a share of 1/ε∞ = 0.151 of unscreened exact exchange; the middle-range hybrid HISS; or plain r²SCAN, whose gap is too narrow. The cell has 160 sites, on r²SCAN's lattice, with a shifted 2×2×2 k-mesh and smooth cutoffs centred on 510 eV (HSE06 and HISS) and 540 eV (DD-r²SCAN and r²SCAN). Each charge's start came from a search of many sites, shapes and spins in r²SCAN and HSE06, on an earlier build. HSE06 relaxed those starts. To find two states that a downhill path joins, one charge's structure is then given the other charge and relaxed. Each method relaxed both states at those spins, and followed each along the line through the minima, with closed shells kept unpolarised. Lower electronic states were searched for at both minima's structures, and not at the other points. The points take a looser SCF tolerance than the default, which moved a test's energy by under 0.2 meV. Where the carrier leaves its orbital on the defect, the difference of the two curves is extended as a straight line. Levels have Kumagai and Oba's correction (Phys. Rev. B 89, 195205), and count from that method's own band edges. The ions beyond the cell are added, as a second vibration that a point charge displaces, to the relaxation energies, Huang–Rhys factors, light, barriers and cross-sections. Cross-sections follow Alkauskas, Yan and Van de Walle (Phys. Rev. B 90, 075202), on each method's anharmonic curves. All take HSE06's electron–phonon coupling with the bands within 26 meV of the edge, uncorrected for the cell's charge, and a point charge's Sommerfeld factor at HSE06's harmonic mean mass. That analysis is by our own code. There is no spin–orbit coupling, dispersion term, vibrational entropy or narrowing of the gap by vibrations.", "lab_check": {"result": "This kind missed most of the marks that were set before it was compared with measurements. Only its levels passed. The figures are HSE06's, mostly for Si, Ge and GaN, and no gate oxide or silicon nitride was checked.", "levels": "Passed in HSE06 and DD-r²SCAN, and missed in the other two. 55 of 57 were found, and missed by 0.13 eV on average (10% of the gap), and by up to 0.67. DD-r²SCAN's missed by 0.13, HISS's by 0.18 and r²SCAN's by 0.28. Differences within a host missed by 0.14 eV, which is 90% of their mean size, though those over 0.2 eV had the right sign in 93% of pairs. The only three in oxides (Ga₂O₃ and ZnO) were all about 0.4 eV too shallow (34 to 71% of their depth). HSE06's gaps of GaN and AlN are 8% too narrow, and the other hybrids' 5 to 16% too wide. Oxides' gaps may be further off.", "relaxation_energies": "Missed. 20 were too large by 0.17 eV on average (53% of the measured mean), as an offset and not a factor, and the other hybrids' were larger still. In GaN about 0.07 eV of that comes from how the measured ones are defined. Changes within a host were good to 28%, and those over 0.1 eV had the right sign in 96% of pairs. Ten phonon energies were 37% too low, largely as they leave out the ions beyond the cell.", "light": "Missed. All 16 energies were too low, by 0.45 eV on average (17%; DD-r²SCAN's missed by 12% and HISS's by 11%) and by up to 1.3 in ZnO, though changes over 0.2 eV within a host all had the right sign. Ten widths in GaN were within 11% on average, but their order was unreliable.", "cross_sections": "Missed badly. 30 of 44 got a value. The 16 that release under three times their relaxation energy were off by a median factor of 10, and by up to 10⁵. The other 14 were off by a median factor of about 6,000, and by up to 10¹⁰ or more, nearly all too low, as were all 7 at attractive centres.", "barriers": "Missed. The cross-sections' own had a value for only 11, which missed by 0.02 eV on average, or as much as their size. Of the 16 classical barriers on the curves, 8 were under 0.1 eV, and the rest were 0.12 to 2.3 eV. So a high barrier or a small cross-section here doesn't show that the real capture is slow."}, "known_error": "A random sample, of 69 levels of 25 defects, was repeated in HSE06 in a cell about twice as large, at one k-point. In gaps over 2 eV the levels moved by 0.3% of the gap on average, the relaxation energies by 1.5% of their mean and the barriers by 5% of theirs. In narrower gaps those were 1.3%, 7% and 27%, the last mostly in a few cases. Cross-sections typically moved under twofold, but at worst by over 10⁵ (in Ge). By the later, fuller set of those repeats, about one in nine distances between the minima, and one in seven Huang–Rhys factors, moved by 10% or more. Searching 26 crossings in all coordinates changed their barriers by about 20% of their mean, and lowered 5 by over 0.1 eV. In a small cell, VASP's HSE06 repeated 172 sums of the two relaxation energies to 0.3% of their mean in the wider gaps, and to 0.5% in the narrower. In one more it ended in another electronic state, and was 55% higher. A barrier that rests on an extended curve is rough. Searching 61 defects again, with three times the random moves, found a lower state at 7 of their 183 stable charges (4%).", "definitions": "Q is the mass-weighted distance along the straight line from the higher charge's minimum (x = 0) to the lower's (x = 1). A charge's relaxation energy is its energy at the other's structure above its own minimum. Its phonon energy is from the cell's curvature along Q about that minimum, and its Huang–Rhys factor counts the phonons in its relaxation. A barrier on the curves is the least classical energy at which the two states meet, with the carrier at its band's edge. Tunnelling or a crossing off the line can make a real activation energy far lower, and a repulsive centre's field adds to it. Marcus's is (released − λ)²/4λ, for the mean relaxation energy λ, where the two are within twofold. A capture is inverted if it releases more than the final charge's relaxation energy. Light's energies are vertical ones, between the level and that band's edge. They're given where they lie in the gap and both charges keep the carrier on the defect, and don't show that it glows. A width is at half height, for a Gaussian. It takes one vibration along the line for all those in the cell, and so is narrower than they would give wherever soft and stiff ones both take part. A cross-section is for direct capture by many phonons alone, into one final structure, and is the coefficient over √(3kT/m), with the density-of-states mass. It leaves out capture through excited or hydrogen-like states, other vibrations, Auger capture and light, so a real one can be far larger. The carrier is taken to be in its band, though many oxides trap holes by themselves. A host's atom between the sites, with an empty site beside it, has sometimes just swung aside by about 1 Å, with its bonds whole. A small v is a vacancy.", "notes_with_values_in_HSE06_unless_they_name_another_method": ["Some of these results are doubtful; see the notes after them."], "band_gap_eV": {"HSE06": 3.14, "DD-r²SCAN": 3.5, "HISS": 3.68, "r²SCAN": 2.61}, "level_above_valence_band_eV": {"HSE06": 2.9, "DD-r²SCAN": 3.0, "HISS": 3.23, "r²SCAN": 2.45}, "distance_between_the_minima_u½Å": {"HSE06": 1.48, "DD-r²SCAN": 1.31, "HISS": 1.37, "r²SCAN": 1.21}, "longest_move_of_an_atom_Å": {"HSE06": 0.29, "DD-r²SCAN": 0.27, "HISS": 0.29, "r²SCAN": 0.25}, "part_of_each_relaxation_energy_from_ions_beyond_the_cell_eV": 0.09, "states": [{"charge": 1, "net_spin_μB": 0, "structure_in_HSE06": "One O lies 0.52 Å from a 4-fold site of C, with 2 Si at 1.72 to 1.73 Å and 1 H at 1.99 Å. One H lies between the sites, with 2 Si at 1.58 to 1.65 Å. Those two atoms are 1.99 Å apart.", "relaxation_energy_eV": {"HSE06": 0.45, "DD-r²SCAN": 0.49, "HISS": 0.55, "r²SCAN": 0.4}, "phonon_energy_meV": {"HSE06": 37, "DD-r²SCAN": 45, "HISS": 46, "r²SCAN": 42}, "Huang_Rhys_factor": {"HSE06": 11.0, "DD-r²SCAN": 9.7, "HISS": 11.0, "r²SCAN": 8.2}}, {"charge": 0, "net_spin_μB": 1, "structure_in_HSE06": "One O lies 0.75 Å from a 4-fold site of C, with 2 Si at 1.64 to 1.65 Å and 1 H at 1.95 Å. One H lies between the sites, with 2 Si at 1.54 to 1.76 Å. Those two atoms are 1.95 Å apart.", "relaxation_is_a_rough_one_from_an_extended_curve_in": "HSE06 and r²SCAN", "relaxation_energy_eV": {"HSE06": 0.45, "DD-r²SCAN": 0.45, "HISS": 0.49, "r²SCAN": 0.3}, "phonon_energy_meV": {"HSE06": 41, "DD-r²SCAN": 45, "HISS": 45, "r²SCAN": 42}, "Huang_Rhys_factor": {"HSE06": 9.7, "DD-r²SCAN": 8.7, "HISS": 9.6, "r²SCAN": 5.7}}], "electron_capture": {"reaction": "O_C–H_i(+1) + e⁻ → O_C–H_i(0)", "centre": "attractive", "energy_released_eV": {"HSE06": 0.24, "DD-r²SCAN": 0.51, "HISS": 0.45, "r²SCAN": 0.16}, "barrier_rests_on_an_extended_curve_in": "HSE06, DD-r²SCAN, HISS and r²SCAN", "barrier_on_the_curves_eV": {"HSE06": 0.03, "DD-r²SCAN": 0.0, "HISS": 0.0, "r²SCAN": 0.02}, "Marcus's_barrier_eV": {"HSE06": 0.02, "DD-r²SCAN": 0.0, "HISS": 0.0, "r²SCAN": 0.03}, "emitted_light_eV": {"DD-r²SCAN": 0.06}, "absorbed_light_that_frees_the_carrier_eV": {"HSE06": 0.69, "DD-r²SCAN": 1.0, "HISS": 1.0, "r²SCAN": 0.56}, "doubts_on_the_cross_section": "A value over 1.2e-13 cm² passes what s-wave scattering allows at 300 K, so it only shows that the capture is very fast.", "direct_multiphonon_cross_section_at_300_K_cm²": {"HSE06": 9.8e-14, "DD-r²SCAN": 2.2e-13, "HISS": 2.1e-13, "r²SCAN": 1.3e-13}, "its_range_among_the_hybrids_in_decades": 0.4, "in_HSE06": {"coupling_eV_per_u½Å": 0.086, "coupling_taken_at": "O_C–H_i(0)", "Sommerfeld_factor_at_300_K": 9.5, "coefficient_at_300_K_cm³_per_s": 1.9e-06, "cross_section_cm²": {"150 K": 2e-13, "450 K": 6.4e-14}, "its_activation_energy_near_300_K_eV": -0.03}}, "hole_capture": {"reaction": "O_C–H_i(0) + h⁺ → O_C–H_i(+1)", "centre": "neutral", "energy_released_eV": {"HSE06": 2.9, "DD-r²SCAN": 3.0, "HISS": 3.23, "r²SCAN": 2.45}, "barrier_on_the_curves_eV": {"HSE06": "over 2.5", "DD-r²SCAN": "over 2.5", "HISS": "over 2.5", "r²SCAN": "over 2.5"}, "Marcus's_barrier_eV": {"HSE06": "over 2.5", "DD-r²SCAN": "over 2.5", "HISS": "over 2.5", "r²SCAN": "over 2.5"}, "emitted_light_eV": {"HSE06": 2.45, "DD-r²SCAN": 2.51, "HISS": 2.68, "r²SCAN": 2.05}, "its_width_at_0_K_eV": {"HSE06": 0.36, "DD-r²SCAN": 0.39, "HISS": 0.41, "r²SCAN": 0.37}, "absorbed_light_that_frees_the_carrier_eV": {"DD-r²SCAN": 3.44}, "doubts_on_the_cross_section": "In HSE06 the capture releases over three times its relaxation energy, where one vibration gives far too little, and other routes usually take over.", "direct_multiphonon_cross_section_at_300_K_cm²": {"HSE06": "under 1e-24", "DD-r²SCAN": "under 1e-24", "HISS": "under 1e-24", "r²SCAN": "under 1e-24"}, "in_HSE06": {"coupling_eV_per_u½Å": 0.025, "coupling_taken_at": "O_C–H_i(0)", "Sommerfeld_factor_at_300_K": 1.0}}, "agreement_between_methods": {"the_level_lies": {"in the gap's upper half": "HSE06, DD-r²SCAN, HISS and r²SCAN"}, "the_lower_barrier_on_the_curves_is": {"the electron's": "HSE06, DD-r²SCAN, HISS and r²SCAN"}, "the_electron's_capture_is": {"not inverted": "HSE06, HISS and r²SCAN", "inverted": "DD-r²SCAN"}, "the_hole's_capture_is": {"inverted": "HSE06, DD-r²SCAN, HISS and r²SCAN"}, "range_of_λ_among_the_hybrids_as_percent_of_its_mean": 13}, "atoms_in_HSE06": {"orbital_that_takes_the_carrier": "By Löwdin's projections at x = 0.5 and one k-point, which can make like atoms differ, it has 37% on Si2 (mostly p) and 13% on Si1 (mostly p), and 12% on the half of the atoms that is furthest from the defect.", "bonds_and_near_distances_that_change_most_Å_from_+1_to_0": ["Si2–H1 1.650 → 1.757", "Si4–O1 1.729 → 1.649", "Si3–O1 1.721 → 1.644", "Si7–C6 1.922 → 1.878", "Si1–H1 1.575 → 1.536", "Si6–C5 1.887 → 1.859"], "columns": "atom | place at x = 0, in Å from the defect's middle | move to x = 1, in Å | moments at x = 0 and 1, in μB | Bader charges likewise", "nearest_atoms": ["O1 | 0.74 -0.34 -0.58 | 0.08 -0.24 -0.14 | 0.00 0.06 | -1.68 -1.71", "H1 | -0.74 0.34 0.58 | 0.18 -0.13 -0.17 | 0.00 0.03 | -0.74 -0.70", "Si1 | -1.41 -1.09 0.48 | 0.01 0.00 -0.01 | 0.00 0.10 | 2.79 2.73", "Si2 | 0.26 1.64 0.42 | 0.04 0.09 0.01 | 0.00 0.30 | 2.80 2.39", "Si3 | 1.98 -1.15 0.29 | 0.01 -0.03 -0.02 | 0.00 0.02 | 2.96 2.98", "Si4 | 0.42 -0.25 -2.27 | 0.01 -0.03 -0.01 | 0.00 0.02 | 2.97 2.99", "C1 | -1.25 -1.13 2.31 | -0.01 0.00 0.01 | 0.00 0.01 | -2.85 -2.87", "C2 | -2.84 -0.21 -0.29 | -0.01 0.00 0.01 | 0.00 0.01 | -2.85 -2.87", "C3 | 0.34 1.57 2.27 | -0.01 0.02 0.02 | 0.00 0.02 | -2.83 -2.86", "C4 | -1.24 2.47 -0.29 | -0.02 0.02 0.01 | 0.00 0.02 | -2.84 -2.88", "Si5 | -2.78 1.57 0.35 | 0.01 0.00 0.01 | 0.00 0.01 | 2.85 2.86", "C5 | 1.88 -2.90 -0.30 | 0.02 -0.04 0.01 | 0.00 0.00 | -2.87 -2.88", "C6 | 1.83 2.40 -0.28 | 0.05 0.06 0.00 | 0.00 0.04 | -2.82 -2.88", "Si6 | 3.42 -3.78 0.35 | 0.01 -0.02 0.00 | 0.00 0.00 | 2.86 2.87", "Si7 | 1.85 4.22 0.35 | 0.01 0.02 0.00 | 0.00 0.04 | 2.84 2.85"]}, "curves_in_HSE06": {"columns": "x | Q in u½Å | the cell's energy in eV above its own minimum, of O_C–H_i(+1) | of O_C–H_i(0). Brackets mark a point that the curve leaves out, as one charge's electrons are changing their state there or before it, and a dash one that wasn't obtained.", "points": ["-2.01 | -2.98 | 2.730 | (2.658)", "-1.68 | -2.48 | 1.524 | (1.531)", "-1.23 | -1.83 | 0.675 | (0.763)", "-0.62 | -0.92 | 0.147 | (0.323)", "0.00 | 0.00 | 0.000 | (0.230)", "0.25 | 0.37 | 0.023 | (0.188)", "0.50 | 0.74 | 0.091 | 0.098", "0.75 | 1.11 | 0.204 | 0.026", "1.00 | 1.48 | 0.364 | 0.000", "1.59 | 2.35 | 0.919 | 0.156", "2.14 | 3.18 | 1.681 | 0.603", "2.74 | 4.06 | 2.743 | 1.399", "3.37 | 4.99 | 4.156 | 2.603"]}, "host_crystal": {"primitive_cell_Å": ["3.0779 0.0000 0.0000", "-1.5390 2.6655 0.0000", "0.0000 0.0000 10.0772"], "supercell_matrix": [[0, 4, 0], [2, -1, -1], [-5, -2, 0]], "nearest_image_Å": 12.3, "means_over_directions_in_r²SCAN": {"optical_permittivity": 6.64, "static_permittivity": 10.0, "mean_longitudinal_optical_phonon_meV": 121}, "masses_of_one_band_and_valley_in_HSE06": {"electron": {"density_of_states": 0.35, "harmonic_mean": 0.34}, "hole": {"density_of_states": 1.6, "harmonic_mean": 0.68}}}, "notes_on_the_results": {"notes_with_values_in_HSE06_unless_they_name_another_method": ["This O_C–H_i(+1) lies 0.03 eV above the lowest that was found at that charge, which lies on the hexagonal site of C. The level between the two charges' lowest states, which needs a change of site, is at 2.93 eV from the valence band's edge.", "In HSE06, DD-r²SCAN and HISS the curves leave out one or more points at or between the minima, from where the energy or slope breaks from their trend, so barriers beyond that are less sure."]}, "run_times": ["HSE06 relaxation and search for lower electronic states in our DFT code, 3 runs (161 atoms): 25 to 35 s each on one H100.", "HSE06 in our DFT code: both charges' relaxations, the points of both curves, and the searches for lower electronic states (161 atoms): 222 s on one H100.", "HSE06 relaxation of the perfect supercell, and band edges in the primitive cell, in our DFT code (160 atoms): 17 s on one H200.", "HSE06 electron–phonon couplings with the band edges in our DFT code (161 atoms): 111 s on one H100.", "DD-r²SCAN in our DFT code: both charges' relaxations, the points of both curves, and the searches for lower electronic states (161 atoms): 288 s on one H100.", "DD-r²SCAN relaxation of the perfect supercell, and band edges in the primitive cell, in our DFT code (160 atoms): 22 s on one H200.", "HISS in our DFT code: both charges' relaxations, the points of both curves, and the searches for lower electronic states (161 atoms): 269 s on one H100.", "HISS relaxation of the perfect supercell, and band edges in the primitive cell, in our DFT code (160 atoms): 24 s on one H200.", "r²SCAN in our DFT code: both charges' relaxations, the points of both curves, and the searches for lower electronic states (161 atoms): 1,220 s on 32 vCPUs (AMD EPYC 9755).", "r²SCAN relaxation of the perfect supercell, and band edges in the primitive cell, in our DFT code (160 atoms): 27 s on 32 vCPUs (AMD EPYC)."]}